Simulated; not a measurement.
{"formula": "BaAl2O4", "space_group": "Ama2", "property": "spontaneous polarisation and its reversal", "method": {"name": "r²SCAN, by the Berry phase along a path from a relaxed non-polar structure, at 0 K", "program": "The DFT code, with our own scripts for that structure, the path, the branch and the barrier", "known_error": "In our tests on 22 ferroelectric phases, the polarisation at 0 K was typically 28% from the one measured at finite temperature and usually too high, by half or more in all five with barriers under 5 meV per atom. At worst it was 6.6 times the measured one in SrBi₂Ta₂O₉ and 3.5 times in Sn₂P₂S₆, or 1.9 and 2.3 times other published values, which we took up only after seeing those misses. No measurement tests the barrier or the field."}, "notes": ["The polarisation is the change from the reference, a non-polar structure halfway to the reversed crystal, on the one branch that the Berry phase follows over 7 points of a path from there to the crystal, which are interpolated and not relaxed. It is the charge that this route carries, and one that moves other atoms, or turns whole molecules, can give another size or the opposite sign.", "The reference was relaxed with its symmetry held, and is given with its own axes, origin and order of sites.", "The shifts of the crystal's sites run from the reference to the crystal, and are measured from the mean of the O atoms.", "The ideal field comes from the path's steepest slope of the energy against the polarisation, with the whole crystal turning over at once. Real crystals switch at far lower fields, by moving the walls between domains, if they don't break down first.", "Of five far references that were found, DFT was given only the two that a learned potential, PET-OMat, chose after relaxing each itself. No value here is the potential's.", "The remaining notes are on the crystal's structure and ground state.", "The gap in r²SCAN is typically 20 to 30% too narrow, by our tests."], "caution": "Some of these results are doubtful; see the notes after them.", "values": {"spontaneous_polarisation_μC_per_cm2": 83.8, "switching_barrier_upper_bound_meV_per_atom": 131, "polar_well_depth_upper_bound_meV_per_atom": 113, "ideal_switching_field_upper_bound_MV_per_cm": 51.1, "its_components_along_the_axes_μC_per_cm2": {"c": -83.8}, "quanta_between_branches_μC_per_cm2": {"c": 39.9}, "shifts_along_the_polarisation_Å": {"Ba": 0.72, "Al": 0.66, "O1": 0.0, "O2": 0.38, "O3": -0.19}, "reference_band_gap_eV": 4.03, "reference_energy_above_the_crystal_meV_per_atom": 113, "reference_structure": {"space_group": "Cmcm", "cell": {"a": 3.861, "b": 10.465, "c": 8.992}, "sites": [["Ba", "4c", 0, 0.4741, 0.25], ["Al", "8f", 0, 0.1639, 0.0551], ["O", "4a", 0, 0, 0], ["O", "4c", 0, 0.1567, 0.25], ["O", "8f", 0, 0.3218, 0.5247]]}}, "structure": {"cell": {"a": 8.808, "b": 9.124, "c": 5.172}, "sites": [["Ba", "4b", 0.25, 0.003, 0], ["Al", "8c", 0.0546, 0.3303, 0.0111], ["O", "4a", 0, 0, 0.6385], ["O", "4b", 0.25, 0.3181, 0.066], ["O", "8c", 0.0252, 0.3191, 0.6759]], "relaxed_in": "r²SCAN", "starting_structure": "a calculated one from the Open Quantum Materials Database"}, "ground_state": {"method": "r²SCAN", "program": "dft", "energy_above_hull_meV_per_atom": 0, "magnetic_order": "none"}, "notes_on_the_results": {"notes": ["The path has a hump, 62% of the way from the crystal to the reference. It may be far smaller or absent on a better path, and another route could be easier. Without the hump, the barrier would be the reference's own height.", "The path has a gap at every point that was calculated.", "Another reference, in space group Cmcm, lies 236 meV per atom above the crystal. Its unrelaxed path's barrier is 236 meV per atom. By that route the polarisation would be 4.1 μC/cm² along −c, since other atoms end in other places, and so more or less charge is carried across the crystal.", "The search went on to far references, which take a large shear, or a shift of over 1.2 Å for some atom or 0.56 Å as a root mean square. Their paths' values are printed only for comparison, since a real crystal may well not switch by so long a route.", "A far one, in space group Cccm, lies 521 meV per atom above the crystal. Its unrelaxed path's barrier is 521 meV per atom, and it carries 35.8 μC/cm².", "A far one, in space group P2/m, lies 656 meV per atom above the crystal. Its unrelaxed path's barrier is 684 meV per atom, and it carries 75.7 μC/cm²."]}, "run_times": {"this_property": ["r²SCAN relaxation, 7 runs (14 atoms): from 18 s (72 k-points, 2 steps) to 42 s (48 k-points, 9 steps) on 4 vCPUs (AMD EPYC), summing to 3.1 min.", "r²SCAN relaxation, 4 runs (14 atoms): from 7 s (48 k-points, 2 steps) to 14 s (210 k-points, 2 steps) on 16 vCPUs (AMD EPYC), summing to 44 s.", "r²SCAN single point, 4 runs (14 atoms): from 29 s to 39 s (both of those: 180 k-points) on 4 vCPUs (AMD EPYC), summing to 2.2 min.", "r²SCAN single point with band energies, 3 runs (14 atoms): from 7 s (72 k-points, bands at 83 k-points) to 12 s (48 k-points, bands at 86 k-points) on 16 vCPUs (AMD EPYC), summing to 27 s.", "r²SCAN single point with band energies, 5 runs (14 atoms): from 13 s (48 k-points, bands at 8 k-points) to 33 s (48 k-points, bands at 71 k-points) on 4 vCPUs (AMD EPYC), summing to 87 s.", "r²SCAN single point with Berry-phase polarisation, 28 runs (14 atoms): from 29 s (75 k-points) to 1.8 min (196 k-points) on 4 vCPUs (AMD EPYC), summing to 24 min.", "r²SCAN single point with Berry-phase polarisation, 7 runs (14 atoms, 196 k-points): 15 to 33 s each on 16 vCPUs (AMD EPYC), summing to 2.6 min.", "The learned potential PET-OMat, screening of polarisation-switching paths (14 atoms, 5 paths): 19 s on 4 vCPUs (Intel Xeon).", "Together these used 3.1 vCPU-hours."]}}